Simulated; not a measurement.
{"formula": "AgInF4", "space_group": "Cmmm", "property": "band gap under pressure", "method": {"name": "r²SCAN, from cells of slightly less and more volume with the shape and atoms relaxed, at 0 K", "program": "dft", "known_error": "In our tests of r²SCAN on nine mostly stiff crystals without moments, the gap's dE/d ln V was on average 1.0 eV from the measured one and its dE/dP 7 meV per GPa, though a soft crystal's error per GPa can be many times that."}, "notes": ["The remaining notes are on the crystal's structure and ground state.", "r²SCAN puts Cu's and Ag's filled d levels too high, so such a compound's gap is typically 1 to 2 eV too narrow, and can close."], "caution": "Some of these results are doubtful; see the notes after them.", "values": {"gap_slope_with_pressure_meV_per_GPa": -49.3, "gap_slope_with_log_volume_eV": 2.52, "least_direct_gap_slope_with_log_volume_eV": 2.51, "hydrostatic_bulk_modulus_GPa": 51.2}, "structure": {"cell": {"a": 7.474, "b": 7.681, "c": 3.363}, "sites": [["Ag", "2a", 0, 0, 0], ["In", "2c", 0.5, 0, 0.5], ["F", "4h", 0.2296, 0, 0.5], ["F", "4i", 0, 0.3277, 0]], "relaxed_in": "r²SCAN", "starting_structure": "a calculated one from the Alexandria database"}, "ground_state": {"method": "r²SCAN", "program": "dft", "energy_above_hull_meV_per_atom": 60, "band_gap_eV": 1.44, "magnetic_order": "none"}, "notes_on_the_results": {"notes": ["With 2% less and more volume (steps of 0.02 in ln V), and the shape and atoms relaxed, the pressure changes by +1.13 and −0.92 GPa, which is a bulk modulus of 51.2 GPa. Each 1% of volume changes a by 0.21%, b by 0.71% and c by 0.08%.", "The r²SCAN gap changes by −48 meV when squeezed and by +53 meV when stretched, so dE/d ln V is 2.52 eV and dE/dP is −49.3 meV per GPa.", "The gap stays direct, so the least direct gap has nearly the same slope.", "Its elastic constants didn't settle whether the structure is mechanically stable, and these results are for it with its symmetry kept.", "The remaining notes are on the crystal's structure and ground state.", "Another structure of this formula, one from OQMD in space group P2_1/c, lies 41 meV per atom below the crystal."]}, "run_times": {"this_property": ["r²SCAN relaxation in a fixed cell, 6 runs (6 atoms, 384 k-points): from 6 s (1 step) to 21 s (3 steps) on 4 vCPUs, summing to 84 s.", "r²SCAN single point with band energies, 3 runs (6 atoms, 90 k-points): from 9 s (bands at 46 k-points) to 9 s (bands at 55 k-points) on 4 vCPUs, summing to 27 s.", "Together these used 7.4 vCPU-minutes."]}}